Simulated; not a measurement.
{"formula": "Zr6CoAs2", "space_group": "P-62m", "property": "plasma frequency and Fermi velocity", "method": {"name": "r²SCAN", "program": "The DFT code and BoltzTraP2 26.3.1", "known_error": "In our tests on 28 metals, its plasma frequencies missed the measured ones by 13% in the median and were mostly too high, most of all in the magnets Fe and FeSn, at 1.7 and 2.6 times the measured."}, "notes": ["BoltzTraP2 interpolated the bands from 120 irreducible k-points. The sums over the Fermi surface are at 300 K, without spin–orbit coupling. The plasma frequency is Drude's, unscreened. All electrons are taken to have one mean free path λ, which isn't calculated. Correlations that make electrons heavier are left out.", "The remaining notes are on the crystal's structure and ground state.", "r²SCAN puts the magnetic metals Cr, Fe and Co too low in energy beside many of their compounds, so one that has been made can seem unstable, most of all where that element is among its competing phases."], "values": {"plasma_frequency_eV": 3.24, "rms_fermi_velocity_1e5_m_per_s": 3.23, "resistivity_times_mean_free_path_1e-16_ohm_m2": 15.7, "lowest_plasma_frequency_eV": 2.09, "highest_plasma_frequency_eV": 4.77, "resistivity_times_mean_free_path_along_best_axis_1e-16_ohm_m2": 7.55, "resistivity_times_mean_free_path_along_worst_axis_1e-16_ohm_m2": 34.4}, "structure": {"cell": {"a": 7.508, "c": 3.568}, "sites": [["Zr", "3f", 0.4137, 0, 0], ["Zr", "3g", 0.7538, 0, 0.5], ["Co", "1a", 0, 0, 0], ["As", "2d", "1/3", "2/3", 0.5]], "relaxed_in": "r²SCAN", "starting_structure": "a calculated one from the Materials Project"}, "ground_state": {"method": "r²SCAN", "program": "dft", "energy_above_hull_meV_per_atom": 11, "magnetic_order": "none"}, "notes_on_the_results": {"notes": ["The plasma frequency is 2.09 eV in the ab plane and 4.77 along c, with a root mean square of 3.24.", "The resistivity times λ is 34.4 × 10⁻¹⁶ Ω m² in the ab plane and 7.55 along c, with a harmonic mean of 15.7."]}, "run_times": {"this_property": ["r²SCAN single point with band energies, 2 runs (9 atoms, 297 k-points): 16 s (bands at 49 k-points) and 25 s (bands at 120 k-points) on 4 vCPUs (AMD EPYC).", "r²SCAN single point with band energies (9 atoms, 297 k-points, bands at 320 k-points): 18 s on 16 vCPUs (AMD EPYC).", "BoltzTraP2, band interpolation and Boltzmann transport, 2 runs (9 atoms, 7 bands): 3 s (49 irreducible k-points) and 3 s (120 irreducible k-points) on 4 vCPUs (AMD EPYC).", "Together these used 7.9 vCPU-minutes."]}}